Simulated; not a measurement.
{"material": "TaRh₃ on Ga₂AsP(110)", "family": "metallic compounds on III–V and II–VI semiconductors", "design": {"semiconductor": "Ga2AsP", "face": "(110)", "contact": "TaRh3"}, "name": "TaRh₃ on Ga₂AsP(110)", "semiconductor": "Ga2AsP", "semiconductor_face": "(110)", "contact": "TaRh3", "contact_structure": "relaxed from COD 1537859", "contact_space_group": "Pm-3m", "spin": "none, so any magnetic order is left out", "terminating_element": null, "segregated_element": null, "method": "Periodic cells of alternating semiconductor and contact, each with two interfaces and its own orientation of the contact, which takes the strain. The learned potential PET-MAD chose each cell's endings and arrangement. Our DFT code then relaxed all but the semiconductor's middle in r²SCAN (PAW, 480 eV). A barrier joins r²SCAN's Fermi level to the bulk's HSE06 band edges through the electrostatic potential in that middle, with spin–orbit coupling in the valence edge. It and the interface energy are means of the cell's two interfaces. The interface energy is against the bulk semiconductor and the strained contact, whose strain energy is the learned potential's, at the chemical potentials given, which are in the middle of any range that is left free, and against the pure element for any added atoms. That with no reservoir has each cell at the potentials that favour it least, of those that the two crystals allow with the difference between the two mixed elements held as given. A relaxation has settled once its forces are under 0.12 eV/Å and the next step promises under 0.03 eV, or once they are under 0.35 eV/Å and two steps have gained under 0.03 eV.", "check_against_measurements": {"summary": "This method failed its comparison with measurements on such contacts. Against 47 published barriers of cleanly laid contacts on III–V crystals, nearly all pure metals and two on an antimony-covered face, it was 0.30 eV off (root mean square), and 0.19 eV too low on average. The difference between two contacts on one crystal was 0.22 eV off, which is worse than the 0.17 eV of predicting none, though the difference between two semiconductors under one metal did beat that. These compounds, the ordered alloys and interface energies are unchecked. So these values are this method's, and aren't known to be a real contact's.", "properties": {}}, "notes": ["arsenic's chemical potential is against its layers as r²SCAN relaxed them, which lie much further apart than in grey arsenic", "every interface is clean and at 0 K; the search lets the outer 3 to 4 Å of each crystal mix, which for a reactive metal can take up most or all of the contact, as that may be only 11 Å thick", "the search is short and can miss the lowest arrangement, and the barriers have no image lowering or band bending", "the k-mesh is shifted to leave out the zone's centre, so states at a band's very edge aren't sampled; a negative barrier means that the Fermi level lies in the band, and its size is rough", "VASP supplied the band edges' small steps from the k-mesh to the true extrema, and the spin–orbit shift", "the two mixed elements' chemical potentials differ as the energies of formation of GaAs and GaP do, or as nearly as the contact allows", "Ga₂AsP is an ordered crystal, which stands for the alloy with equal parts"], "caution": "Some of these results are doubtful; see the notes after them.", "electron_barrier_eV": 1.2, "hole_barrier_eV": 0.6, "hse06_band_gap_eV": 1.81, "interface_energy_J_per_m2": 0.55, "interface_energy_with_no_reservoir_J_per_m2": 1.04, "values_are": "means over the cells", "cells_without_a_result": 0, "barrier_standard_error_eV": 0.07, "barrier_standard_error_is": "from the 0.14 eV by which such a contact's cells usually scatter", "chemical_potentials_against_the_elements_eV": {"Ga": -0.44, "As": -0.44, "P": -0.59, "Ta": -1.3, "Rh": -0.43}, "cells": [{"contact_face": "(110)", "contact_strains_percent": [1.8, 1.7], "area_angstrom2": 43.7, "formula": "As14Ga30P17Rh34Ta10", "electron_barrier_eV": 1.23, "hole_barrier_eV": 0.58, "interface_energy_J_per_m2": 0.47, "rough_electron_barriers_at_the_semiconductors_upper_and_lower_faces_from_the_field_in_its_middle_eV": [1.08, 1.38], "k_mesh": [4, 4, 1], "largest_force_eV_per_angstrom": 0.032, "relaxation_settled": true, "thickest_mixed_layer_angstrom": 2.0, "contact_atoms": 44, "contact_atoms_over_3.6_angstrom_from_the_semiconductors": 24, "structure_from_the_learned_potential": {"lattice_angstrom": [[3.93, 5.561, 0.0], [-3.93, 5.561, 0.0], [-0.67, -1.828, 43.823]], "species": ["Rh", "Rh", "Rh", "Rh", "Ta", "Rh", "Rh", "Ta", "Rh", "Rh", "Rh", "Rh", "P", "Ga", "Ga", "P", "P", "As", "As", "Ga", "Ga", "P", "P", "Ga", "Ga", "Ga", "Ga", "As", "As", "Ga", "P", "Ga", "P", "As", "Ga", "As", "Ga", "Ga", "P", "Ga", "P", "As", "Ga", "As", "Ga", "Ga", "P", "Ga", "P", "As", "Ga", "As", "Ga", "Ga", "P", "Ga", "P", "As", "As", "Ga", "Ga", "Ga", "P", "Ga", "P", "As", "Ga", "As", "Ga", "Ga", "Ga", "Rh", "Rh", "Rh", "Rh", "P", "P", "Rh", "Ta", "Ta", "Rh", "Rh", "Rh", "Rh", "Rh", "Rh", "Rh", "Ta", "Ta", "Rh", "Rh", "Rh", "Rh", "Rh", "Rh", "Ta", "Ta", "Rh", "Rh", "Rh", "Rh", "Rh", "Rh", "Ta", "Ta"], "cartesian_positions_angstrom": [[1.976, 3.224, -18.173], [-1.957, 3.223, -18.171], [1.971, 6.003, -18.156], [-1.952, 6.001, -18.16], [0.008, 7.404, -16.969], [0.01, 10.203, -16.847], [0.01, 4.583, -16.845], [0.008, 1.842, -16.792], [2.026, 3.197, -15.426], [-2.009, 3.197, -15.424], [-1.905, 5.996, -15.373], [1.921, 5.997, -15.37], [0.009, 7.341, -14.438], [0.008, 10.316, -14.301], [0.009, 4.54, -14.295], [1.136, 1.837, -13.779], [-1.118, 1.836, -13.777], [0.011, 9.655, -11.883], [0.012, 4.304, -11.795], [-2.039, 8.335, -11.67], [2.06, 8.336, -11.667], [2.012, 6.938, -9.783], [-1.998, 6.938, -9.784], [0.007, 11.108, -9.892], [0.007, 5.696, -9.823], [1.989, 8.3, -7.839], [-1.977, 8.3, -7.839], [0.006, 9.708, -7.884], [0.006, 4.195, -7.881], [0.002, 0.033, -5.91], [-1.969, 6.947, -5.888], [0.002, 5.61, -5.897], [1.973, 6.947, -5.888], [0.0, 9.732, -3.931], [-1.965, 8.293, -3.931], [0.0, 4.171, -3.931], [1.965, 8.293, -3.931], [0.0, 0.049, -1.965], [-1.965, 6.951, -1.965], [0.0, 5.61, -1.965], [1.965, 6.951, -1.965], [0.0, 9.732, 0.0], [-1.965, 8.293, 0.0], [0.0, 4.171, 0.0], [1.965, 8.293, 0.0], [0.0, 0.049, 1.965], [-1.965, 6.951, 1.965], [0.0, 5.61, 1.965], [1.965, 6.951, 1.965], [0.0, 9.732, 3.931], [-1.965, 8.293, 3.931], [0.0, 4.171, 3.931], [1.965, 8.293, 3.931], [-0.002, 0.015, 5.926], [-1.985, 6.952, 5.914], [-0.008, 5.63, 5.867], [1.975, 6.936, 5.873], [-0.005, 4.197, 7.827], [-0.001, 9.674, 7.919], [1.996, 8.3, 7.801], [-2.005, 8.284, 7.899], [-0.04, 5.775, 9.651], [2.044, 6.924, 9.718], [0.019, 11.012, 9.965], [-2.048, 6.968, 9.899], [0.588, 4.777, 11.743], [2.061, 8.089, 11.763], [0.042, 9.483, 12.083], [-1.993, 7.966, 12.124], [-1.186, 5.617, 13.274], [3.528, 6.153, 13.343], [-0.147, 3.149, 13.305], [1.246, 5.571, 13.984], [-2.709, 4.158, 14.674], [-2.53, 6.973, 14.781], [1.286, 7.467, 15.251], [1.317, 3.708, 15.288], [-0.676, 2.775, 16.153], [3.332, 5.56, 16.161], [-0.722, 5.547, 16.158], [-0.659, 8.364, 16.206], [-2.621, 4.208, 17.454], [-2.626, 6.925, 17.49], [1.303, 6.928, 17.537], [1.298, 4.204, 17.557], [3.277, 5.562, 18.845], [-0.668, 5.568, 18.845], [-0.662, 8.346, 18.911], [-0.663, 2.785, 18.902], [-2.628, 4.164, 20.205], [1.306, 4.177, 20.253], [1.308, 6.95, 20.246], [-2.629, 6.964, 20.217], [-0.659, 8.342, 21.591], [-0.66, 2.786, 21.585], [-0.667, 5.569, 21.58], [3.273, 5.568, 21.6], [1.314, 6.952, 22.943], [-2.634, 6.951, 22.935], [1.313, 4.174, 22.952], [-2.632, 4.177, 22.936], [-0.661, 5.564, 24.249], [3.272, 5.562, 24.345], [-0.662, 2.789, 24.31], [-0.661, 8.353, 24.312]]}, "structure_relaxed_in_r2scan": {"lattice_angstrom": [[3.93, 5.561, 0.0], [-3.93, 5.561, 0.0], [-0.668, -1.811, 43.804]], "species": ["Rh", "Rh", "Rh", "Rh", "Ta", "Rh", "Rh", "Ta", "Rh", "Rh", "Rh", "Rh", "P", "Ga", "Ga", "P", "P", "As", "As", "Ga", "Ga", "P", "P", "Ga", "Ga", "Ga", "Ga", "As", "As", "Ga", "P", "Ga", "P", "As", "Ga", "As", "Ga", "Ga", "P", "Ga", "P", "As", "Ga", "As", "Ga", "Ga", "P", "Ga", "P", "As", "Ga", "As", "Ga", "Ga", "P", "Ga", "P", "As", "As", "Ga", "Ga", "Ga", "P", "Ga", "P", "As", "Ga", "As", "Ga", "Ga", "Ga", "Rh", "Rh", "Rh", "Rh", "P", "P", "Rh", "Ta", "Ta", "Rh", "Rh", "Rh", "Rh", "Rh", "Rh", "Rh", "Ta", "Ta", "Rh", "Rh", "Rh", "Rh", "Rh", "Rh", "Ta", "Ta", "Rh", "Rh", "Rh", "Rh", "Rh", "Rh", "Ta", "Ta"], "cartesian_positions_angstrom": [[1.968, 3.201, -18.151], [-1.956, 3.204, -18.153], [1.974, 6.0, -18.132], [-1.962, 6.003, -18.134], [0.009, 7.395, -16.972], [0.007, 10.214, -16.833], [0.007, 4.547, -16.823], [0.004, 1.831, -16.837], [2.025, 3.171, -15.412], [-2.009, 3.173, -15.411], [-1.9, 6.006, -15.371], [1.91, 6.005, -15.368], [0.005, 7.343, -14.423], [0.005, 10.28, -14.282], [0.005, 4.584, -14.259], [1.136, 1.825, -13.769], [-1.122, 1.824, -13.769], [0.006, 9.664, -11.866], [0.006, 4.299, -11.783], [-2.03, 8.317, -11.679], [2.043, 8.317, -11.68], [2.003, 6.947, -9.774], [-1.994, 6.946, -9.774], [0.005, 11.127, -9.888], [0.005, 5.693, -9.817], [1.984, 8.3, -7.836], [-1.977, 8.3, -7.836], [0.004, 9.721, -7.888], [0.004, 4.2, -7.878], [0.002, 0.035, -5.912], [-1.968, 6.953, -5.884], [0.002, 5.612, -5.899], [1.972, 6.953, -5.884], [0.0, 9.732, -3.931], [-1.965, 8.293, -3.931], [0.0, 4.171, -3.931], [1.965, 8.293, -3.931], [0.0, 0.049, -1.965], [-1.965, 6.951, -1.965], [0.0, 5.61, -1.965], [1.965, 6.951, -1.965], [0.0, 9.732, 0.0], [-1.965, 8.293, 0.0], [0.0, 4.171, 0.0], [1.965, 8.293, 0.0], [0.0, 0.049, 1.965], [-1.965, 6.951, 1.965], [0.0, 5.61, 1.965], [1.965, 6.951, 1.965], [0.0, 9.732, 3.931], [-1.965, 8.293, 3.931], [0.0, 4.171, 3.931], [1.965, 8.293, 3.931], [-0.002, 0.021, 5.915], [-1.98, 6.954, 5.909], [-0.005, 5.627, 5.864], [1.974, 6.944, 5.874], [-0.007, 4.194, 7.807], [-0.003, 9.671, 7.881], [1.998, 8.295, 7.806], [-2.009, 8.281, 7.887], [-0.042, 5.769, 9.632], [2.029, 6.926, 9.718], [0.008, 11.024, 9.901], [-2.048, 6.967, 9.874], [0.571, 4.816, 11.756], [2.03, 7.982, 11.856], [0.047, 9.501, 11.998], [-1.975, 7.967, 12.119], [-1.202, 5.603, 13.316], [3.578, 6.138, 13.374], [-0.102, 3.151, 13.302], [1.259, 5.57, 13.989], [-2.712, 4.169, 14.73], [-2.518, 6.986, 14.826], [1.285, 7.461, 15.275], [1.318, 3.71, 15.316], [-0.676, 2.778, 16.165], [3.322, 5.572, 16.183], [-0.71, 5.568, 16.197], [-0.653, 8.368, 16.25], [-2.617, 4.215, 17.47], [-2.632, 6.933, 17.495], [1.314, 6.967, 17.566], [1.299, 4.185, 17.579], [3.268, 5.572, 18.856], [-0.654, 5.582, 18.856], [-0.657, 8.351, 18.941], [-0.664, 2.796, 18.925], [-2.625, 4.172, 20.223], [1.301, 4.188, 20.262], [1.315, 6.951, 20.263], [-2.636, 6.967, 20.231], [-0.663, 8.35, 21.598], [-0.664, 2.796, 21.598], [-0.665, 5.573, 21.581], [3.273, 5.568, 21.598], [1.311, 6.958, 22.957], [-2.633, 6.966, 22.949], [1.308, 4.182, 22.959], [-2.63, 4.178, 22.951], [-0.664, 5.568, 24.236], [3.271, 5.572, 24.321], [-0.66, 2.798, 24.322], [-0.662, 8.35, 24.318]]}}, {"contact_face": "(100)", "contact_strains_percent": [1.7, -4.0], "area_angstrom2": 87.4, "formula": "As28Ga57P28Rh62Ta18", "electron_barrier_eV": 1.15, "hole_barrier_eV": 0.65, "interface_energy_J_per_m2": 0.41, "rough_electron_barriers_at_the_semiconductors_upper_and_lower_faces_from_the_field_in_its_middle_eV": [1.35, 0.96], "k_mesh": [4, 2, 1], "largest_force_eV_per_angstrom": 0.118, "relaxation_settled": true, "thickest_mixed_layer_angstrom": 0.1, "contact_atoms": 80, "contact_atoms_over_3.6_angstrom_from_the_semiconductors": 38, "structure_from_the_learned_potential": {"lattice_angstrom": [[7.861, 0.0, 0.0], [0.0, 11.122, 0.0], [-1.982, -0.971, 40.766]], "species": ["Rh", "Rh", "Ta", "Ta", "Ta", "Ta", "Rh", "Rh", "Rh", "Rh", "Ta", "Ta", "Rh", "Rh", "Rh", "Rh", "Rh", "Rh", "Rh", "Rh", "Ga", "Rh", "Ga", "Rh", "As", "As", "As", "As", "Ga", "Ga", "Ga", "P", "Ga", "P", "P", "P", "Ga", "Ga", "Ga", "Ga", "Ga", "Ga", "Ga", "As", "As", "As", "As", "Ga", "P", "Ga", "P", "Ga", "P", "Ga", "P", "As", "Ga", "As", "Ga", "As", "Ga", "As", "Ga", "Ga", "P", "Ga", "P", "Ga", "P", "Ga", "P", "As", "Ga", "As", "Ga", "As", "Ga", "As", "Ga", "Ga", "P", "Ga", "P", "Ga", "P", "Ga", "P", "As", "Ga", "As", "Ga", "As", "Ga", "As", "Ga", "Ga", "P", "Ga", "P", "Ga", "P", "Ga", "P", "As", "As", "As", "As", "Ga", "Ga", "Ga", "Ga", "Ga", "Ga", "P", "P", "P", "P", "Ga", "Ga", "As", "As", "Ga", "Ga", "Ga", "Ga", "As", "As", "Ga", "Ga", "P", "P", "P", "P", "Ga", "Ga", "Rh", "Rh", "Rh", "Rh", "Rh", "Rh", "Rh", "Rh", "Rh", "Rh", "Ta", "Ta", "Ta", "Ta", "Ta", "Ta", "Rh", "Rh", "Rh", "Rh", "Rh", "Rh", "Rh", "Rh", "Rh", "Rh", "Rh", "Rh", "Rh", "Rh", "Rh", "Rh", "Rh", "Rh", "Rh", "Rh", "Rh", "Rh", "Rh", "Rh", "Ta", "Ta", "Ta", "Ta", "Ta", "Ta", "Rh", "Rh", "Rh", "Rh", "Rh", "Rh", "Rh", "Rh", "Rh", "Rh", "Rh", "Rh"], "cartesian_positions_angstrom": [[7.865, 2.038, -15.862], [3.933, 2.045, -15.827], [1.966, 3.88, -15.673], [1.966, 11.326, -15.663], [5.9, 3.878, -15.671], [5.9, 11.328, -15.661], [7.865, 5.745, -15.569], [7.865, 9.468, -15.557], [3.936, 9.5, -15.552], [3.935, 5.704, -15.552], [5.89, 7.611, -15.495], [1.979, 7.611, -15.494], [7.866, 3.616, -13.771], [0.009, 0.457, -13.762], [3.938, 0.521, -13.655], [3.935, 3.519, -13.604], [1.977, 5.632, -13.59], [5.897, 5.633, -13.591], [5.894, 9.587, -13.556], [1.98, 9.587, -13.555], [1.903, 2.037, -13.514], [3.936, 7.608, -13.462], [5.972, 2.035, -13.506], [7.867, 7.598, -13.452], [7.867, 5.358, -12.175], [3.937, 5.383, -12.166], [7.868, 9.844, -12.108], [3.939, 9.854, -12.064], [1.97, 7.657, -11.902], [5.903, 7.657, -11.902], [3.931, 2.067, -11.579], [5.757, 1.372, -9.942], [7.867, 11.265, -10.018], [2.12, 1.369, -9.939], [1.965, 7.028, -9.655], [5.91, 7.028, -9.655], [7.868, 5.696, -9.716], [3.939, 10.957, -9.712], [3.938, 5.725, -9.698], [5.864, 2.65, -7.932], [2.008, 2.651, -7.93], [5.958, 8.372, -7.741], [1.914, 8.371, -7.741], [7.867, 9.861, -7.928], [0.005, 4.06, -7.934], [3.937, 4.128, -7.888], [3.936, 9.668, -7.722], [7.863, 0.072, -5.89], [5.925, 6.922, -5.881], [7.864, 5.537, -5.934], [5.897, 1.404, -5.9], [3.933, 0.09, -5.851], [1.94, 6.923, -5.881], [3.932, 5.599, -5.911], [1.967, 1.404, -5.9], [7.861, 9.732, -3.931], [5.896, 8.293, -3.931], [7.861, 4.171, -3.931], [5.896, 2.732, -3.931], [3.93, 9.732, -3.931], [1.965, 8.293, -3.931], [3.93, 4.171, -3.931], [1.965, 2.732, -3.931], [7.861, 0.049, -1.965], [5.896, 6.951, -1.965], [7.861, 5.61, -1.965], [5.896, 1.39, -1.965], [3.93, 0.049, -1.965], [1.965, 6.951, -1.965], [3.93, 5.61, -1.965], [1.965, 1.39, -1.965], [7.861, 9.732, 0.0], [5.896, 8.293, 0.0], [7.861, 4.171, 0.0], [5.896, 2.732, 0.0], [3.93, 9.732, 0.0], [1.965, 8.293, 0.0], [3.93, 4.171, 0.0], [1.965, 2.732, 0.0], [7.861, 0.049, 1.965], [5.896, 6.951, 1.965], [7.861, 5.61, 1.965], [5.896, 1.39, 1.965], [3.93, 0.049, 1.965], [1.965, 6.951, 1.965], [3.93, 5.61, 1.965], [1.965, 1.39, 1.965], [7.861, 9.732, 3.931], [5.896, 8.293, 3.931], [7.861, 4.171, 3.931], [5.896, 2.732, 3.931], [3.93, 9.732, 3.931], [1.965, 8.293, 3.931], [3.93, 4.171, 3.931], [1.965, 2.732, 3.931], [7.858, 0.04, 5.878], [5.892, 6.946, 5.897], [7.857, 5.605, 5.92], [5.892, 1.388, 5.894], [3.927, 0.039, 5.879], [1.961, 6.946, 5.898], [3.926, 5.605, 5.92], [1.962, 1.388, 5.894], [-0.004, 9.706, 7.828], [3.926, 9.706, 7.83], [7.855, 4.196, 7.913], [3.924, 4.196, 7.912], [1.959, 2.788, 7.825], [5.889, 2.788, 7.825], [5.892, 8.244, 7.895], [1.961, 8.244, 7.895], [7.851, 11.322, 9.637], [3.921, 11.323, 9.638], [1.956, 1.486, 9.794], [5.887, 1.486, 9.794], [5.887, 6.822, 9.862], [1.958, 6.822, 9.862], [7.852, 5.474, 10.025], [3.922, 5.472, 10.025], [3.925, 9.734, 11.414], [-0.006, 9.734, 11.414], [5.889, 8.343, 11.631], [1.959, 8.343, 11.631], [1.963, 2.699, 11.882], [5.892, 2.699, 11.882], [-0.003, 4.145, 12.142], [3.927, 4.146, 12.144], [3.921, 10.415, 13.646], [7.851, 10.415, 13.646], [1.956, 1.384, 13.974], [5.886, 1.383, 13.974], [5.884, 8.151, 14.024], [1.954, 8.151, 14.024], [-0.009, 4.781, 14.77], [3.922, 4.781, 14.775], [1.955, 10.331, 15.163], [5.885, 10.331, 15.162], [7.851, 1.207, 15.242], [3.92, 1.207, 15.242], [7.849, 8.348, 15.243], [3.918, 8.348, 15.243], [1.955, 6.304, 15.352], [5.886, 6.304, 15.353], [1.959, 3.223, 15.384], [5.89, 3.223, 15.384], [3.917, 10.342, 17.203], [7.847, 10.342, 17.204], [7.848, 3.003, 17.277], [7.846, 6.558, 17.269], [3.917, 3.002, 17.278], [3.915, 6.559, 17.27], [1.953, 1.11, 17.239], [5.884, 1.11, 17.238], [5.882, 8.447, 17.232], [1.952, 8.446, 17.232], [1.952, 4.783, 17.508], [5.881, 4.783, 17.507], [3.918, 8.477, 19.194], [3.917, 4.794, 19.335], [3.919, 1.071, 19.191], [7.849, 8.477, 19.194], [7.848, 4.794, 19.334], [7.849, 1.072, 19.191], [5.882, 6.669, 19.285], [5.882, 2.902, 19.299], [5.883, 10.333, 19.157], [1.952, 6.67, 19.286], [1.952, 2.904, 19.299], [1.952, 10.332, 19.158], [5.881, 8.488, 21.205], [5.881, 4.82, 21.248], [5.881, 1.032, 21.177], [1.951, 8.486, 21.213], [1.951, 4.823, 21.252], [1.951, 1.032, 21.174], [3.917, 6.659, 21.242], [3.914, 2.927, 21.21], [3.914, 10.316, 21.173], [7.844, 6.659, 21.241], [7.847, 2.927, 21.211], [7.847, 10.316, 21.173], [3.918, 8.484, 23.22], [3.918, 4.795, 23.225], [3.915, 1.056, 23.093], [7.851, 8.483, 23.219], [7.85, 4.796, 23.225], [7.851, 1.056, 23.092], [5.884, 6.645, 23.256], [5.883, 2.962, 23.134], [5.882, 10.296, 23.132], [1.954, 6.641, 23.272], [1.952, 2.953, 23.13], [1.952, 10.307, 23.134]]}, "structure_relaxed_in_r2scan": {"lattice_angstrom": [[7.861, 0.0, 0.0], [0.0, 11.122, 0.0], [-1.982, -0.969, 40.75]], "species": ["Rh", "Rh", "Ta", "Ta", "Ta", "Ta", "Rh", "Rh", "Rh", "Rh", "Ta", "Ta", "Rh", "Rh", "Rh", "Rh", "Rh", "Rh", "Rh", "Rh", "Ga", "Rh", "Ga", "Rh", "As", "As", "As", "As", "Ga", "Ga", "Ga", "P", "Ga", "P", "P", "P", "Ga", "Ga", "Ga", "Ga", "Ga", "Ga", "Ga", "As", "As", "As", "As", "Ga", "P", "Ga", "P", "Ga", "P", "Ga", "P", "As", "Ga", "As", "Ga", "As", "Ga", "As", "Ga", "Ga", "P", "Ga", "P", "Ga", "P", "Ga", "P", "As", "Ga", "As", "Ga", "As", "Ga", "As", "Ga", "Ga", "P", "Ga", "P", "Ga", "P", "Ga", "P", "As", "Ga", "As", "Ga", "As", "Ga", "As", "Ga", "Ga", "P", "Ga", "P", "Ga", "P", "Ga", "P", "As", "As", "As", "As", "Ga", "Ga", "Ga", "Ga", "Ga", "Ga", "P", "P", "P", "P", "Ga", "Ga", "As", "As", "Ga", "Ga", "Ga", "Ga", "As", "As", "Ga", "Ga", "P", "P", "P", "P", "Ga", "Ga", "Rh", "Rh", "Rh", "Rh", "Rh", "Rh", "Rh", "Rh", "Rh", "Rh", "Ta", "Ta", "Ta", "Ta", "Ta", "Ta", "Rh", "Rh", "Rh", "Rh", "Rh", "Rh", "Rh", "Rh", "Rh", "Rh", "Rh", "Rh", "Rh", "Rh", "Rh", "Rh", "Rh", "Rh", "Rh", "Rh", "Rh", "Rh", "Rh", "Rh", "Ta", "Ta", "Ta", "Ta", "Ta", "Ta", "Rh", "Rh", "Rh", "Rh", "Rh", "Rh", "Rh", "Rh", "Rh", "Rh", "Rh", "Rh"], "cartesian_positions_angstrom": [[7.864, 2.034, -15.818], [3.934, 2.044, -15.798], [1.959, 3.882, -15.688], [1.967, 11.313, -15.668], [5.909, 3.882, -15.688], [5.902, 11.313, -15.668], [7.864, 5.751, -15.563], [7.864, 9.456, -15.545], [3.934, 9.493, -15.515], [3.934, 5.703, -15.53], [5.89, 7.604, -15.515], [1.978, 7.604, -15.515], [7.864, 3.682, -13.778], [0.004, 0.383, -13.766], [3.933, 0.477, -13.644], [3.934, 3.566, -13.604], [1.972, 5.652, -13.588], [5.895, 5.652, -13.588], [5.894, 9.569, -13.561], [1.973, 9.569, -13.561], [1.876, 2.034, -13.57], [3.934, 7.607, -13.437], [5.992, 2.033, -13.57], [7.864, 7.596, -13.452], [7.864, 5.349, -12.142], [3.933, 5.398, -12.141], [7.864, 9.835, -12.083], [3.933, 9.822, -12.047], [1.951, 7.655, -11.898], [5.916, 7.655, -11.898], [3.933, 2.062, -11.633], [5.731, 1.353, -9.956], [7.864, 11.276, -10.036], [2.136, 1.352, -9.955], [1.958, 7.041, -9.641], [5.91, 7.041, -9.64], [7.864, 5.707, -9.708], [3.934, 10.909, -9.722], [3.934, 5.748, -9.698], [5.854, 2.645, -7.949], [2.012, 2.645, -7.949], [5.962, 8.388, -7.735], [1.903, 8.388, -7.736], [7.863, 9.89, -7.92], [0.002, 4.055, -7.939], [3.933, 4.138, -7.896], [3.933, 9.672, -7.704], [7.862, 0.084, -5.884], [5.929, 6.923, -5.882], [7.862, 5.533, -5.939], [5.896, 1.414, -5.901], [3.932, 0.099, -5.849], [1.936, 6.923, -5.882], [3.932, 5.604, -5.918], [1.968, 1.414, -5.901], [7.861, 9.732, -3.931], [5.896, 8.293, -3.931], [7.861, 4.171, -3.931], [5.896, 2.732, -3.931], [3.93, 9.732, -3.931], [1.965, 8.293, -3.931], [3.93, 4.171, -3.931], [1.965, 2.732, -3.931], [7.861, 0.049, -1.965], [5.896, 6.951, -1.965], [7.861, 5.61, -1.965], [5.896, 1.39, -1.965], [3.93, 0.049, -1.965], [1.965, 6.951, -1.965], [3.93, 5.61, -1.965], [1.965, 1.39, -1.965], [7.861, 9.732, 0.0], [5.896, 8.293, 0.0], [7.861, 4.171, 0.0], [5.896, 2.732, 0.0], [3.93, 9.732, 0.0], [1.965, 8.293, 0.0], [3.93, 4.171, 0.0], [1.965, 2.732, 0.0], [7.861, 0.049, 1.965], [5.896, 6.951, 1.965], [7.861, 5.61, 1.965], [5.896, 1.39, 1.965], [3.93, 0.049, 1.965], [1.965, 6.951, 1.965], [3.93, 5.61, 1.965], [1.965, 1.39, 1.965], [7.861, 9.732, 3.931], [5.896, 8.293, 3.931], [7.861, 4.171, 3.931], [5.896, 2.732, 3.931], [3.93, 9.732, 3.931], [1.965, 8.293, 3.931], [3.93, 4.171, 3.931], [1.965, 2.732, 3.931], [7.859, 0.042, 5.882], [5.893, 6.951, 5.896], [7.858, 5.615, 5.914], [5.894, 1.389, 5.892], [3.928, 0.042, 5.882], [1.963, 6.951, 5.896], [3.928, 5.614, 5.915], [1.963, 1.389, 5.892], [-0.004, 9.7, 7.825], [3.926, 9.7, 7.825], [7.856, 4.204, 7.896], [3.926, 4.204, 7.897], [1.961, 2.792, 7.818], [5.891, 2.792, 7.818], [5.891, 8.239, 7.904], [1.961, 8.239, 7.904], [7.854, 11.323, 9.632], [3.924, 11.324, 9.632], [1.959, 1.485, 9.78], [5.889, 1.484, 9.78], [5.889, 6.818, 9.862], [1.959, 6.818, 9.862], [7.854, 5.465, 10.023], [3.924, 5.465, 10.023], [3.922, 9.744, 11.413], [-0.008, 9.744, 11.413], [5.887, 8.348, 11.626], [1.957, 8.347, 11.626], [1.958, 2.69, 11.863], [5.888, 2.691, 11.863], [-0.007, 4.139, 12.121], [3.923, 4.139, 12.121], [3.92, 10.434, 13.642], [7.849, 10.434, 13.643], [1.954, 1.395, 13.967], [5.884, 1.394, 13.965], [5.884, 8.169, 14.018], [1.954, 8.171, 14.019], [-0.011, 4.766, 14.817], [3.92, 4.766, 14.818], [1.954, 10.342, 15.153], [5.884, 10.342, 15.156], [7.85, 1.197, 15.268], [3.918, 1.197, 15.268], [7.849, 8.378, 15.278], [3.919, 8.378, 15.278], [1.954, 6.374, 15.385], [5.885, 6.375, 15.387], [1.954, 3.172, 15.406], [5.885, 3.171, 15.405], [3.918, 10.34, 17.228], [7.849, 10.34, 17.228], [7.848, 3.007, 17.287], [7.849, 6.549, 17.268], [3.919, 3.007, 17.287], [3.918, 6.549, 17.268], [1.953, 1.104, 17.25], [5.884, 1.107, 17.247], [5.884, 8.457, 17.246], [1.954, 8.458, 17.248], [1.953, 4.78, 17.516], [5.883, 4.779, 17.515], [3.918, 8.483, 19.225], [3.918, 4.793, 19.352], [3.918, 1.066, 19.23], [7.849, 8.482, 19.225], [7.848, 4.793, 19.351], [7.848, 1.066, 19.23], [5.883, 6.67, 19.279], [5.883, 2.899, 19.305], [5.883, 10.335, 19.168], [1.953, 6.669, 19.284], [1.953, 2.902, 19.306], [1.953, 10.333, 19.174], [5.884, 8.483, 21.214], [5.883, 4.818, 21.255], [5.883, 1.035, 21.184], [1.953, 8.483, 21.222], [1.953, 4.821, 21.261], [1.953, 1.036, 21.185], [3.92, 6.656, 21.232], [3.915, 2.926, 21.212], [3.916, 10.317, 21.181], [7.846, 6.656, 21.232], [7.851, 2.926, 21.212], [7.85, 10.317, 21.181], [3.915, 8.476, 23.198], [3.914, 4.802, 23.209], [3.92, 1.055, 23.085], [7.851, 8.476, 23.198], [7.852, 4.802, 23.209], [7.846, 1.056, 23.085], [5.883, 6.642, 23.242], [5.883, 2.962, 23.146], [5.883, 10.294, 23.147], [1.952, 6.641, 23.269], [1.953, 2.955, 23.142], [1.952, 10.305, 23.151]]}}, {"contact_face": "(110)", "contact_strains_percent": [1.8, 1.7], "area_angstrom2": 65.6, "formula": "As21Ga47P24Rh45Ta12", "electron_barrier_eV": 1.23, "hole_barrier_eV": 0.58, "interface_energy_J_per_m2": 0.8, "rough_electron_barriers_at_the_semiconductors_upper_and_lower_faces_from_the_field_in_its_middle_eV": [1.16, 1.29], "k_mesh": [4, 4, 1], "largest_force_eV_per_angstrom": 0.085, "relaxation_settled": true, "thickest_mixed_layer_angstrom": 1.6, "contact_atoms": 57, "contact_atoms_over_3.6_angstrom_from_the_semiconductors": 30, "structure_from_the_learned_potential": {"lattice_angstrom": [[3.93, 5.561, 0.0], [-7.861, 5.561, 0.0], [3.778, -2.555, 42.362]], "species": ["Rh", "Rh", "Ta", "Ta", "Rh", "Ta", "Rh", "Rh", "Rh", "Rh", "Rh", "Rh", "P", "Ga", "Ga", "Rh", "Rh", "Rh", "P", "P", "Ga", "Ga", "Ga", "As", "Ga", "Ga", "As", "As", "P", "P", "P", "Ga", "Ga", "Ga", "Ga", "Ga", "Ga", "As", "As", "As", "Ga", "P", "Ga", "P", "Ga", "P", "As", "Ga", "As", "Ga", "As", "Ga", "Ga", "P", "Ga", "P", "Ga", "P", "As", "Ga", "As", "Ga", "As", "Ga", "Ga", "P", "Ga", "P", "Ga", "P", "As", "Ga", "As", "Ga", "As", "Ga", "Ga", "P", "Ga", "P", "Ga", "P", "As", "As", "As", "Ga", "Ga", "Ga", "Ga", "Ga", "P", "P", "Ga", "P", "Ga", "As", "Ga", "As", "As", "Ga", "Ga", "P", "P", "Ga", "Rh", "P", "Ga", "Rh", "Rh", "Rh", "Rh", "Rh", "Ga", "Ta", "Rh", "Ta", "Rh", "Rh", "Ta", "Rh", "Rh", "Rh", "Rh", "Rh", "Rh", "Rh", "Rh", "Rh", "Ta", "Ta", "Ta", "Rh", "Rh", "Rh", "Rh", "Rh", "Rh", "Rh", "Rh", "Rh", "Ta", "Ta", "Ta", "Rh", "Rh", "Rh", "Rh", "Rh", "Rh"], "cartesian_positions_angstrom": [[-3.736, 9.487, -17.433], [-2.43, 5.789, -17.427], [0.195, 6.724, -17.364], [-5.005, 4.799, -17.339], [-1.124, 2.026, -17.401], [1.535, 3.028, -17.321], [-3.09, 3.403, -16.093], [2.101, 5.33, -16.009], [-0.563, 4.421, -16.046], [-1.803, 8.099, -15.942], [-4.413, 7.07, -15.904], [-7.032, 6.088, -15.655], [-0.698, 2.283, -15.183], [-3.802, 9.299, -14.986], [-2.44, 5.714, -14.906], [1.435, 3.062, -14.685], [-4.612, 4.697, -14.253], [1.383, 7.35, -13.987], [-5.61, 6.661, -13.87], [-0.869, 7.909, -13.894], [0.221, 5.233, -13.888], [3.037, 5.622, -13.542], [-5.874, 8.14, -11.815], [-3.835, 4.394, -11.87], [-2.051, 2.703, -11.787], [-1.787, 8.435, -11.723], [-3.951, 9.672, -11.79], [0.005, 4.043, -11.772], [-1.921, 6.988, -9.84], [-5.929, 6.916, -9.791], [1.956, 6.934, -9.813], [-3.912, 5.701, -9.841], [0.018, 5.576, -9.845], [-3.96, 11.129, -9.809], [-5.913, 8.292, -7.85], [-1.966, 2.721, -7.859], [-1.926, 8.314, -7.867], [-3.902, 4.197, -7.9], [-0.011, 4.168, -7.859], [-3.93, 9.702, -7.848], [-3.92, 5.607, -5.907], [-1.956, 6.96, -5.904], [-0.002, 0.041, -5.895], [-5.896, 6.941, -5.894], [-0.001, 5.607, -5.894], [1.964, 6.948, -5.893], [-3.93, 4.171, -3.931], [-1.965, 8.293, -3.931], [-3.93, 9.732, -3.931], [-5.896, 8.293, -3.931], [0.0, 4.171, -3.931], [-1.965, 2.732, -3.931], [-3.93, 5.61, -1.965], [-1.965, 6.951, -1.965], [0.0, 0.049, -1.965], [-5.896, 6.951, -1.965], [0.0, 5.61, -1.965], [1.965, 6.951, -1.965], [-3.93, 4.171, 0.0], [-1.965, 8.293, 0.0], [-3.93, 9.732, 0.0], [-5.896, 8.293, 0.0], [0.0, 4.171, 0.0], [-1.965, 2.732, 0.0], [-3.93, 5.61, 1.965], [-1.965, 6.951, 1.965], [0.0, 0.049, 1.965], [-5.896, 6.951, 1.965], [0.0, 5.61, 1.965], [1.965, 6.951, 1.965], [-3.93, 4.171, 3.931], [-1.965, 8.293, 3.931], [-3.93, 9.732, 3.931], [-5.896, 8.293, 3.931], [0.0, 4.171, 3.931], [-1.965, 2.732, 3.931], [-3.924, 5.602, 5.895], [-1.969, 6.954, 5.884], [-0.013, 0.031, 5.913], [-5.902, 6.93, 5.878], [-0.006, 5.607, 5.894], [1.963, 6.948, 5.913], [-3.918, 4.165, 7.863], [-0.002, 4.155, 7.859], [-3.956, 9.724, 7.904], [-1.967, 8.314, 7.827], [-5.905, 8.271, 7.825], [-1.969, 2.718, 7.892], [-0.012, 5.654, 9.77], [-3.901, 5.605, 9.824], [-5.914, 6.867, 9.735], [-1.959, 6.976, 9.768], [-3.978, 11.147, 9.907], [1.948, 6.97, 9.91], [-5.847, 8.227, 11.618], [0.021, 4.101, 11.706], [-1.94, 8.342, 11.702], [-3.973, 4.318, 11.864], [-3.946, 9.689, 11.888], [-2.073, 2.784, 11.898], [0.14, 5.685, 13.577], [-1.763, 7.069, 13.654], [-6.066, 7.317, 13.835], [-3.63, 5.538, 14.022], [-0.076, 3.088, 14.22], [-2.112, 1.959, 14.239], [-4.054, 9.755, 14.393], [-4.53, 7.424, 15.464], [1.761, 5.541, 15.491], [-3.092, 3.642, 15.498], [-7.186, 6.319, 15.494], [-1.929, 8.33, 15.554], [-0.808, 4.676, 15.883], [-5.155, 5.032, 16.797], [-1.21, 2.219, 16.847], [1.396, 3.098, 16.875], [-2.581, 6.062, 16.91], [-3.924, 9.683, 16.913], [0.021, 7.118, 16.934], [1.991, 5.514, 18.211], [-3.191, 3.705, 18.224], [-4.562, 7.386, 18.218], [-7.135, 6.43, 18.222], [-1.928, 8.359, 18.255], [-0.567, 4.608, 18.302], [0.058, 6.946, 19.569], [-5.167, 5.079, 19.556], [1.361, 3.21, 19.56], [-2.546, 6.02, 19.573], [-3.908, 9.717, 19.578], [-1.24, 2.267, 19.534], [-0.593, 4.617, 20.973], [-1.906, 8.323, 20.946], [-7.143, 6.46, 20.928], [-3.201, 3.69, 20.952], [-4.521, 7.393, 20.928], [2.024, 5.541, 20.93], [-2.567, 6.002, 22.308], [-3.875, 9.709, 22.312], [-1.251, 2.294, 22.315], [-5.155, 5.075, 22.252], [1.363, 3.225, 22.293], [0.051, 6.94, 22.303], [-3.206, 3.682, 23.7], [-4.527, 7.387, 23.62], [2.015, 5.55, 23.646], [-1.917, 8.318, 23.644], [-7.14, 6.462, 23.612], [-0.621, 4.61, 23.674]]}, "structure_relaxed_in_r2scan": {"lattice_angstrom": [[3.93, 5.561, 0.0], [-7.861, 5.561, 0.0], [3.791, -2.561, 42.355]], "species": ["Rh", "Rh", "Ta", "Ta", "Rh", "Ta", "Rh", "Rh", "Rh", "Rh", "Rh", "Rh", "P", "Ga", "Ga", "Rh", "Rh", "Rh", "P", "P", "Ga", "Ga", "Ga", "As", "Ga", "Ga", "As", "As", "P", "P", "P", "Ga", "Ga", "Ga", "Ga", "Ga", "Ga", "As", "As", "As", "Ga", "P", "Ga", "P", "Ga", "P", "As", "Ga", "As", "Ga", "As", "Ga", "Ga", "P", "Ga", "P", "Ga", "P", "As", "Ga", "As", "Ga", "As", "Ga", "Ga", "P", "Ga", "P", "Ga", "P", "As", "Ga", "As", "Ga", "As", "Ga", "Ga", "P", "Ga", "P", "Ga", "P", "As", "As", "As", "Ga", "Ga", "Ga", "Ga", "Ga", "P", "P", "Ga", "P", "Ga", "As", "Ga", "As", "As", "Ga", "Ga", "P", "P", "Ga", "Rh", "P", "Ga", "Rh", "Rh", "Rh", "Rh", "Rh", "Ga", "Ta", "Rh", "Ta", "Rh", "Rh", "Ta", "Rh", "Rh", "Rh", "Rh", "Rh", "Rh", "Rh", "Rh", "Rh", "Ta", "Ta", "Ta", "Rh", "Rh", "Rh", "Rh", "Rh", "Rh", "Rh", "Rh", "Rh", "Ta", "Ta", "Ta", "Rh", "Rh", "Rh", "Rh", "Rh", "Rh"], "cartesian_positions_angstrom": [[-3.756, 9.487, -17.439], [-2.431, 5.809, -17.416], [0.181, 6.742, -17.391], [-5.001, 4.806, -17.38], [-1.144, 2.02, -17.431], [1.522, 3.038, -17.381], [-3.085, 3.394, -16.073], [2.078, 5.341, -16.033], [-0.532, 4.428, -16.023], [-1.787, 8.151, -15.963], [-4.442, 7.055, -15.93], [-7.022, 6.101, -15.674], [-0.682, 2.286, -15.234], [-3.811, 9.288, -14.998], [-2.413, 5.752, -14.914], [1.459, 3.045, -14.714], [-4.562, 4.742, -14.219], [1.416, 7.335, -14.022], [-5.627, 6.659, -13.845], [-0.838, 7.964, -13.916], [0.297, 5.187, -13.852], [3.108, 5.642, -13.558], [-5.893, 8.154, -11.808], [-3.834, 4.369, -11.848], [-2.064, 2.648, -11.793], [-1.794, 8.42, -11.728], [-3.95, 9.676, -11.786], [-0.03, 4.044, -11.741], [-1.938, 6.98, -9.826], [-5.934, 6.926, -9.782], [1.943, 6.924, -9.795], [-3.927, 5.7, -9.834], [-0.001, 5.574, -9.828], [-3.963, 11.137, -9.799], [-5.92, 8.292, -7.842], [-1.974, 2.718, -7.851], [-1.938, 8.304, -7.861], [-3.913, 4.192, -7.9], [-0.019, 4.166, -7.845], [-3.934, 9.705, -7.844], [-3.924, 5.606, -5.909], [-1.962, 6.96, -5.894], [-0.006, 0.043, -5.895], [-5.898, 6.942, -5.888], [-0.008, 5.608, -5.891], [1.959, 6.946, -5.886], [-3.93, 4.171, -3.931], [-1.965, 8.293, -3.931], [-3.93, 9.732, -3.931], [-5.896, 8.293, -3.931], [0.0, 4.171, -3.931], [-1.965, 2.732, -3.931], [-3.93, 5.61, -1.965], [-1.965, 6.951, -1.965], [0.0, 0.049, -1.965], [-5.896, 6.951, -1.965], [0.0, 5.61, -1.965], [1.965, 6.951, -1.965], [-3.93, 4.171, 0.0], [-1.965, 8.293, 0.0], [-3.93, 9.732, 0.0], [-5.896, 8.293, 0.0], [0.0, 4.171, 0.0], [-1.965, 2.732, 0.0], [-3.93, 5.61, 1.965], [-1.965, 6.951, 1.965], [0.0, 0.049, 1.965], [-5.896, 6.951, 1.965], [0.0, 5.61, 1.965], [1.965, 6.951, 1.965], [-3.93, 4.171, 3.931], [-1.965, 8.293, 3.931], [-3.93, 9.732, 3.931], [-5.896, 8.293, 3.931], [0.0, 4.171, 3.931], [-1.965, 2.732, 3.931], [-3.927, 5.604, 5.894], [-1.969, 6.955, 5.886], [-0.014, 0.032, 5.909], [-5.903, 6.934, 5.874], [-0.009, 5.603, 5.899], [1.959, 6.944, 5.904], [-3.92, 4.166, 7.856], [-0.011, 4.148, 7.864], [-3.958, 9.724, 7.891], [-1.969, 8.31, 7.831], [-5.908, 8.269, 7.822], [-1.98, 2.707, 7.882], [-0.033, 5.632, 9.791], [-3.899, 5.601, 9.82], [-5.91, 6.855, 9.718], [-1.963, 6.979, 9.781], [-3.981, 11.148, 9.886], [1.929, 6.95, 9.885], [-5.857, 8.2, 11.605], [-0.001, 4.045, 11.715], [-1.963, 8.355, 11.706], [-3.98, 4.327, 11.868], [-3.971, 9.697, 11.86], [-2.112, 2.738, 11.884], [0.139, 5.645, 13.587], [-1.749, 7.07, 13.643], [-6.095, 7.402, 13.852], [-3.596, 5.54, 14.044], [-0.12, 3.103, 14.286], [-2.121, 1.946, 14.229], [-4.037, 9.774, 14.365], [-4.528, 7.443, 15.449], [1.789, 5.543, 15.491], [-3.072, 3.631, 15.496], [-7.141, 6.299, 15.499], [-1.912, 8.349, 15.547], [-0.818, 4.702, 15.915], [-5.144, 5.048, 16.845], [-1.197, 2.222, 16.859], [1.417, 3.124, 16.894], [-2.577, 6.077, 16.922], [-3.923, 9.683, 16.916], [0.038, 7.118, 16.931], [2.002, 5.536, 18.217], [-3.165, 3.713, 18.222], [-4.552, 7.404, 18.224], [-7.125, 6.443, 18.217], [-1.916, 8.362, 18.25], [-0.572, 4.602, 18.323], [0.064, 6.944, 19.569], [-5.166, 5.081, 19.573], [1.372, 3.229, 19.574], [-2.547, 6.022, 19.564], [-3.895, 9.727, 19.56], [-1.224, 2.272, 19.551], [-0.586, 4.622, 20.977], [-1.91, 8.324, 20.931], [-7.138, 6.467, 20.92], [-3.205, 3.687, 20.939], [-4.517, 7.398, 20.927], [2.029, 5.536, 20.929], [-2.56, 6.004, 22.283], [-3.871, 9.713, 22.301], [-1.244, 2.297, 22.292], [-5.143, 5.084, 22.236], [1.372, 3.224, 22.292], [0.05, 6.939, 22.293], [-3.201, 3.671, 23.685], [-4.532, 7.394, 23.621], [2.017, 5.554, 23.621], [-1.906, 8.332, 23.623], [-7.142, 6.462, 23.62], [-0.606, 4.621, 23.66]]}}, {"contact_face": "(100)", "contact_strains_percent": [1.8, -4.1], "area_angstrom2": 87.4, "formula": "As28Ga63P32Rh66Ta18", "electron_barrier_eV": 1.2, "hole_barrier_eV": 0.61, "interface_energy_J_per_m2": 0.54, "k_mesh": [6, 2, 1], "largest_force_eV_per_angstrom": 0.05, "relaxation_settled": true, "thickest_mixed_layer_angstrom": 0.0, "contact_atoms": 84, "contact_atoms_over_3.6_angstrom_from_the_semiconductors": 50, "structure_from_the_learned_potential": {"lattice_angstrom": [[0.0, 5.561, 0.0], [-15.722, 0.0, 0.0], [5.871, -0.044, 43.163]], "species": ["Rh", "Rh", "Ta", "Rh", "Ta", "Rh", "Rh", "Rh", "Ta", "Ta", "Ta", "Ta", "Rh", "Rh", "Rh", "Rh", "Rh", "Rh", "Rh", "Rh", "Rh", "Rh", "Rh", "Rh", "P", "P", "P", "P", "Ga", "Ga", "Ga", "Ga", "Ga", "Ga", "Ga", "Ga", "As", "As", "As", "As", "Ga", "P", "P", "P", "Ga", "P", "Ga", "Ga", "Ga", "Ga", "Ga", "Ga", "Ga", "As", "As", "As", "As", "Ga", "P", "Ga", "P", "Ga", "P", "Ga", "P", "As", "Ga", "As", "Ga", "As", "Ga", "As", "Ga", "Ga", "P", "Ga", "P", "Ga", "P", "Ga", "P", "As", "Ga", "As", "Ga", "As", "Ga", "As", "Ga", "Ga", "P", "Ga", "P", "Ga", "P", "Ga", "P", "As", "Ga", "As", "Ga", "As", "Ga", "As", "Ga", "Ga", "P", "Ga", "P", "Ga", "P", "Ga", "P", "As", "As", "As", "As", "Ga", "Ga", "Ga", "Ga", "Ga", "Ga", "Ga", "P", "P", "Ga", "P", "P", "As", "Ga", "As", "Ga", "As", "Ga", "As", "Ga", "Ga", "Ga", "Ga", "Ga", "Ga", "Ga", "P", "P", "P", "P", "Rh", "Rh", "Rh", "Rh", "Rh", "Rh", "Rh", "Rh", "Rh", "Rh", "Rh", "Rh", "Ta", "Ta", "Ta", "Ta", "Rh", "Rh", "Ta", "Rh", "Ta", "Rh", "Rh", "Rh", "Rh", "Rh", "Rh", "Rh", "Rh", "Rh", "Rh", "Rh", "Rh", "Rh", "Rh", "Rh", "Rh", "Rh", "Rh", "Rh", "Rh", "Rh", "Ta", "Ta", "Ta", "Ta", "Ta", "Ta", "Rh", "Rh", "Rh", "Rh", "Rh", "Rh", "Rh", "Rh", "Rh", "Rh", "Rh", "Rh"], "cartesian_positions_angstrom": [[-1.601, 2.005, -17.679], [-4.232, 4.815, -17.668], [-9.455, 2.019, -17.639], [-14.719, 4.785, -17.629], [-12.101, 4.787, -17.616], [-9.436, 4.794, -17.584], [-12.091, 1.995, -17.581], [-6.855, 2.011, -17.585], [-4.221, 2.024, -17.599], [-6.824, 4.813, -17.57], [-14.721, 2.006, -17.574], [-1.617, 4.8, -17.582], [-2.919, 3.411, -15.744], [-2.916, 0.647, -15.713], [-0.317, 3.369, -15.673], [-5.514, 3.438, -15.658], [-10.748, 3.394, -15.632], [-0.318, 0.651, -15.646], [-10.74, 0.598, -15.617], [-13.405, 0.569, -15.605], [-13.407, 3.391, -15.605], [-5.514, 0.623, -15.608], [-8.159, 3.388, -15.546], [-8.163, 0.676, -15.536], [-1.73, 2.035, -14.308], [-12.099, 1.967, -14.284], [-6.591, 2.042, -14.213], [-9.512, 2.031, -14.17], [-4.066, 4.84, -14.048], [-14.923, 4.778, -13.995], [-11.976, 4.806, -13.945], [-6.964, 4.848, -13.953], [-14.721, 1.937, -13.852], [-1.871, 2.727, -11.951], [-9.772, 2.771, -11.859], [-6.032, 2.645, -11.81], [-3.961, 4.006, -11.806], [-7.821, 4.273, -11.745], [-15.678, 4.272, -11.727], [-11.846, 4.075, -11.668], [-13.864, 2.642, -11.615], [-1.967, 1.401, -9.92], [-9.797, 1.409, -9.873], [-5.873, 1.342, -9.847], [-3.906, 5.564, -9.891], [-13.748, 1.355, -9.694], [-11.766, 5.627, -9.803], [-0.013, 5.655, -9.754], [-7.843, 5.636, -9.752], [-1.981, 2.718, -7.903], [-5.87, 2.733, -7.886], [-9.824, 2.729, -7.871], [-13.745, 2.763, -7.798], [-3.92, 4.178, -7.886], [-11.768, 4.18, -7.845], [-0.019, 4.154, -7.85], [-7.853, 4.148, -7.85], [-11.78, 0.052, -5.88], [-13.758, 1.381, -5.875], [-7.852, 0.043, -5.89], [-9.816, 1.388, -5.905], [-3.928, 0.041, -5.9], [-5.889, 1.391, -5.914], [-0.014, 0.044, -5.89], [-1.972, 1.392, -5.917], [-11.791, 4.171, -3.931], [-13.756, 2.732, -3.931], [-7.861, 4.171, -3.931], [-9.826, 2.732, -3.931], [-3.93, 4.171, -3.931], [-5.896, 2.732, -3.931], [0.0, 4.171, -3.931], [-1.965, 2.732, -3.931], [-11.791, 0.049, -1.965], [-13.756, 1.39, -1.965], [-7.861, 0.049, -1.965], [-9.826, 1.39, -1.965], [-3.93, 0.049, -1.965], [-5.896, 1.39, -1.965], [0.0, 0.049, -1.965], [-1.965, 1.39, -1.965], [-11.791, 4.171, 0.0], [-13.756, 2.732, 0.0], [-7.861, 4.171, 0.0], [-9.826, 2.732, 0.0], [-3.93, 4.171, 0.0], [-5.896, 2.732, 0.0], [0.0, 4.171, 0.0], [-1.965, 2.732, 0.0], [-11.791, 0.049, 1.965], [-13.756, 1.39, 1.965], [-7.861, 0.049, 1.965], [-9.826, 1.39, 1.965], [-3.93, 0.049, 1.965], [-5.896, 1.39, 1.965], [0.0, 0.049, 1.965], [-1.965, 1.39, 1.965], [-11.791, 4.171, 3.931], [-13.756, 2.732, 3.931], [-7.861, 4.171, 3.931], [-9.826, 2.732, 3.931], [-3.93, 4.171, 3.931], [-5.896, 2.732, 3.931], [0.0, 4.171, 3.931], [-1.965, 2.732, 3.931], [-11.79, 0.049, 5.883], [-13.766, 1.375, 5.871], [-7.844, 0.036, 5.901], [-9.818, 1.38, 5.879], [-3.942, 0.036, 5.908], [-5.892, 1.393, 5.925], [-0.02, 0.042, 5.889], [-1.982, 1.389, 5.91], [-0.014, 4.144, 7.845], [-11.799, 4.176, 7.85], [-7.836, 4.154, 7.874], [-3.95, 4.178, 7.905], [-13.753, 2.734, 7.802], [-9.824, 2.755, 7.809], [-2.001, 2.735, 7.879], [-5.881, 2.707, 7.926], [-0.045, 5.65, 9.738], [-7.842, 5.639, 9.796], [-11.792, 5.632, 9.808], [-9.815, 1.36, 9.718], [-13.78, 1.393, 9.751], [-3.964, 5.55, 9.922], [-2.012, 1.35, 9.84], [-5.895, 1.395, 9.957], [-11.715, 4.074, 11.675], [-13.806, 2.788, 11.644], [-0.073, 4.274, 11.718], [-9.705, 2.626, 11.661], [-7.882, 4.249, 11.779], [-1.841, 2.63, 11.816], [-3.9, 3.996, 11.86], [-5.978, 2.7, 12.017], [-14.056, 1.856, 13.861], [-8.848, 1.903, 13.909], [-1.003, 4.805, 13.967], [-11.426, 4.743, 13.976], [-8.575, 4.741, 14.073], [-3.789, 4.8, 14.128], [-1.208, 2.01, 14.273], [-6.099, 2.003, 14.388], [-11.468, 1.932, 14.404], [-14.031, 4.756, 14.422], [-15.402, 3.338, 15.634], [-15.399, 0.617, 15.648], [-2.308, 0.595, 15.682], [-10.136, 0.532, 15.685], [-10.128, 3.346, 15.688], [-2.31, 3.389, 15.735], [-7.504, 0.617, 15.738], [-7.502, 3.331, 15.768], [-12.766, 3.34, 15.784], [-4.907, 0.613, 15.805], [-12.766, 0.573, 15.813], [-4.902, 3.372, 15.836], [-6.206, 4.762, 17.679], [-1.004, 4.754, 17.669], [-8.814, 1.964, 17.685], [-3.597, 1.981, 17.698], [-0.976, 1.965, 17.71], [-8.823, 4.744, 17.729], [-11.435, 4.732, 17.736], [-14.117, 4.739, 17.722], [-14.085, 1.974, 17.742], [-11.413, 1.959, 17.736], [-3.586, 4.775, 17.761], [-6.215, 1.966, 17.779], [-15.394, 0.582, 19.671], [-12.767, 3.356, 19.657], [-4.902, 0.585, 19.708], [-2.282, 3.371, 19.684], [-10.138, 0.57, 19.685], [-7.522, 3.358, 19.696], [-2.281, 0.584, 19.692], [-15.396, 3.359, 19.673], [-7.522, 0.579, 19.696], [-4.902, 3.366, 19.702], [-12.766, 0.574, 19.657], [-10.136, 3.358, 19.685], [-0.978, 1.975, 21.637], [-14.081, 4.749, 21.621], [-6.209, 1.969, 21.656], [-3.591, 4.751, 21.656], [-11.456, 1.967, 21.618], [-8.827, 4.744, 21.642], [-0.974, 4.756, 21.635], [-14.081, 1.972, 21.627], [-6.214, 4.751, 21.644], [-3.593, 1.976, 21.645], [-11.452, 4.75, 21.63], [-8.831, 1.968, 21.64], [-15.394, 0.588, 23.582], [-12.767, 3.361, 23.562], [-4.901, 0.577, 23.618], [-2.28, 3.361, 23.606], [-10.143, 0.577, 23.57], [-7.522, 3.352, 23.606], [-2.281, 0.585, 23.606], [-15.393, 3.365, 23.588], [-7.52, 0.573, 23.604], [-4.9, 3.358, 23.621], [-12.767, 0.583, 23.557], [-10.143, 3.353, 23.571]]}, "structure_relaxed_in_r2scan": {"lattice_angstrom": [[0.0, 5.561, 0.0], [-15.722, 0.0, 0.0], [5.872, -0.042, 43.121]], "species": ["Rh", "Rh", "Ta", "Rh", "Ta", "Rh", "Rh", "Rh", "Ta", "Ta", "Ta", "Ta", "Rh", "Rh", "Rh", "Rh", "Rh", "Rh", "Rh", "Rh", "Rh", "Rh", "Rh", "Rh", "P", "P", "P", "P", "Ga", "Ga", "Ga", "Ga", "Ga", "Ga", "Ga", "Ga", "As", "As", "As", "As", "Ga", "P", "P", "P", "Ga", "P", "Ga", "Ga", "Ga", "Ga", "Ga", "Ga", "Ga", "As", "As", "As", "As", "Ga", "P", "Ga", "P", "Ga", "P", "Ga", "P", "As", "Ga", "As", "Ga", "As", "Ga", "As", "Ga", "Ga", "P", "Ga", "P", "Ga", "P", "Ga", "P", "As", "Ga", "As", "Ga", "As", "Ga", "As", "Ga", "Ga", "P", "Ga", "P", "Ga", "P", "Ga", "P", "As", "Ga", "As", "Ga", "As", "Ga", "As", "Ga", "Ga", "P", "Ga", "P", "Ga", "P", "Ga", "P", "As", "As", "As", "As", "Ga", "Ga", "Ga", "Ga", "Ga", "Ga", "Ga", "P", "P", "Ga", "P", "P", "As", "Ga", "As", "Ga", "As", "Ga", "As", "Ga", "Ga", "Ga", "Ga", "Ga", "Ga", "Ga", "P", "P", "P", "P", "Rh", "Rh", "Rh", "Rh", "Rh", "Rh", "Rh", "Rh", "Rh", "Rh", "Rh", "Rh", "Ta", "Ta", "Ta", "Ta", "Rh", "Rh", "Ta", "Rh", "Ta", "Rh", "Rh", "Rh", "Rh", "Rh", "Rh", "Rh", "Rh", "Rh", "Rh", "Rh", "Rh", "Rh", "Rh", "Rh", "Rh", "Rh", "Rh", "Rh", "Rh", "Rh", "Ta", "Ta", "Ta", "Ta", "Ta", "Ta", "Rh", "Rh", "Rh", "Rh", "Rh", "Rh", "Rh", "Rh", "Rh", "Rh", "Rh", "Rh"], "cartesian_positions_angstrom": [[-1.609, 2.005, -17.67], [-4.233, 4.813, -17.648], [-9.454, 2.013, -17.634], [-14.731, 4.786, -17.608], [-12.098, 4.782, -17.615], [-9.437, 4.797, -17.564], [-12.087, 1.997, -17.577], [-6.859, 2.018, -17.58], [-4.218, 2.018, -17.574], [-6.833, 4.807, -17.576], [-14.732, 2.0, -17.567], [-1.622, 4.799, -17.535], [-2.919, 3.403, -15.739], [-2.918, 0.652, -15.704], [-0.327, 3.358, -15.674], [-5.518, 3.429, -15.679], [-10.762, 3.371, -15.653], [-0.328, 0.662, -15.64], [-10.755, 0.618, -15.623], [-13.402, 0.576, -15.635], [-13.411, 3.375, -15.63], [-5.522, 0.623, -15.633], [-8.146, 3.376, -15.542], [-8.151, 0.706, -15.532], [-1.76, 2.035, -14.282], [-12.108, 1.971, -14.301], [-6.555, 2.043, -14.198], [-9.499, 2.042, -14.184], [-4.067, 4.826, -14.064], [-14.953, 4.771, -14.019], [-11.983, 4.793, -13.961], [-7.006, 4.856, -13.945], [-14.706, 1.906, -13.832], [-1.869, 2.746, -11.931], [-9.778, 2.742, -11.856], [-6.022, 2.651, -11.785], [-3.965, 4.022, -11.805], [-7.829, 4.261, -11.737], [-15.68, 4.298, -11.723], [-11.855, 4.058, -11.681], [-13.901, 2.622, -11.622], [-1.967, 1.416, -9.904], [-9.804, 1.411, -9.856], [-5.878, 1.344, -9.833], [-3.904, 5.58, -9.897], [-13.747, 1.366, -9.681], [-11.771, 5.629, -9.828], [-0.008, 5.675, -9.755], [-7.852, 5.641, -9.763], [-1.986, 2.723, -7.898], [-5.872, 2.741, -7.883], [-9.831, 2.73, -7.866], [-13.745, 2.765, -7.795], [-3.92, 4.191, -7.888], [-11.773, 4.19, -7.853], [-0.02, 4.16, -7.855], [-7.858, 4.153, -7.852], [-11.782, 0.055, -5.887], [-13.757, 1.386, -5.869], [-7.852, 0.046, -5.895], [-9.817, 1.389, -5.896], [-3.928, 0.046, -5.902], [-5.887, 1.395, -5.908], [-0.013, 0.047, -5.896], [-1.973, 1.396, -5.911], [-11.791, 4.171, -3.931], [-13.756, 2.732, -3.931], [-7.861, 4.171, -3.931], [-9.826, 2.732, -3.931], [-3.93, 4.171, -3.931], [-5.896, 2.732, -3.931], [0.0, 4.171, -3.931], [-1.965, 2.732, -3.931], [-11.791, 0.049, -1.965], [-13.756, 1.39, -1.965], [-7.861, 0.049, -1.965], [-9.826, 1.39, -1.965], [-3.93, 0.049, -1.965], [-5.896, 1.39, -1.965], [0.0, 0.049, -1.965], [-1.965, 1.39, -1.965], [-11.791, 4.171, 0.0], [-13.756, 2.732, 0.0], [-7.861, 4.171, 0.0], [-9.826, 2.732, 0.0], [-3.93, 4.171, 0.0], [-5.896, 2.732, 0.0], [0.0, 4.171, 0.0], [-1.965, 2.732, 0.0], [-11.791, 0.049, 1.965], [-13.756, 1.39, 1.965], [-7.861, 0.049, 1.965], [-9.826, 1.39, 1.965], [-3.93, 0.049, 1.965], [-5.896, 1.39, 1.965], [0.0, 0.049, 1.965], [-1.965, 1.39, 1.965], [-11.791, 4.171, 3.931], [-13.756, 2.732, 3.931], [-7.861, 4.171, 3.931], [-9.826, 2.732, 3.931], [-3.93, 4.171, 3.931], [-5.896, 2.732, 3.931], [0.0, 4.171, 3.931], [-1.965, 2.732, 3.931], [-11.791, 0.051, 5.892], [-13.764, 1.379, 5.874], [-7.845, 0.04, 5.906], [-9.818, 1.384, 5.876], [-3.939, 0.043, 5.909], [-5.89, 1.395, 5.92], [-0.015, 0.042, 5.898], [-1.978, 1.392, 5.909], [-0.005, 4.147, 7.858], [-11.801, 4.181, 7.86], [-7.835, 4.156, 7.875], [-3.949, 4.188, 7.903], [-13.748, 2.726, 7.819], [-9.827, 2.757, 7.809], [-1.998, 2.742, 7.88], [-5.876, 2.71, 7.92], [-0.034, 5.653, 9.761], [-7.839, 5.655, 9.792], [-11.784, 5.63, 9.835], [-9.812, 1.364, 9.706], [-13.773, 1.401, 9.777], [-3.963, 5.56, 9.926], [-2.007, 1.346, 9.827], [-5.889, 1.408, 9.944], [-11.698, 4.059, 11.698], [-13.805, 2.781, 11.69], [-0.078, 4.277, 11.743], [-9.663, 2.598, 11.669], [-7.881, 4.273, 11.771], [-1.845, 2.635, 11.789], [-3.896, 4.015, 11.862], [-5.976, 2.713, 12.001], [-14.093, 1.852, 13.886], [-8.859, 1.883, 13.909], [-1.026, 4.815, 13.986], [-11.368, 4.751, 13.987], [-8.515, 4.743, 14.094], [-3.816, 4.787, 14.147], [-1.24, 2.01, 14.27], [-6.072, 2.006, 14.384], [-11.465, 1.947, 14.419], [-14.026, 4.743, 14.434], [-15.412, 3.339, 15.63], [-15.403, 0.616, 15.651], [-2.305, 0.596, 15.711], [-10.141, 0.543, 15.714], [-10.13, 3.336, 15.718], [-2.309, 3.382, 15.759], [-7.5, 0.632, 15.747], [-7.5, 3.324, 15.781], [-12.766, 3.342, 15.776], [-4.907, 0.617, 15.808], [-12.764, 0.576, 15.783], [-4.905, 3.364, 15.842], [-6.204, 4.762, 17.644], [-1.003, 4.755, 17.685], [-8.81, 1.963, 17.691], [-3.605, 1.978, 17.685], [-0.975, 1.972, 17.706], [-8.822, 4.752, 17.714], [-11.436, 4.732, 17.74], [-14.111, 4.747, 17.703], [-14.09, 1.971, 17.741], [-11.429, 1.956, 17.733], [-3.588, 4.775, 17.75], [-6.216, 1.968, 17.78], [-15.392, 0.582, 19.663], [-12.771, 3.358, 19.638], [-4.901, 0.586, 19.702], [-2.281, 3.373, 19.679], [-10.144, 0.57, 19.679], [-7.525, 3.36, 19.69], [-2.28, 0.583, 19.686], [-15.394, 3.364, 19.663], [-7.526, 0.578, 19.691], [-4.902, 3.367, 19.694], [-12.77, 0.572, 19.64], [-10.142, 3.36, 19.675], [-0.975, 1.979, 21.619], [-14.081, 4.753, 21.606], [-6.212, 1.97, 21.638], [-3.595, 4.755, 21.632], [-11.461, 1.97, 21.601], [-8.832, 4.745, 21.621], [-0.976, 4.755, 21.616], [-14.08, 1.974, 21.617], [-6.214, 4.748, 21.624], [-3.595, 1.976, 21.617], [-11.454, 4.748, 21.614], [-8.832, 1.967, 21.623], [-15.396, 0.589, 23.56], [-12.769, 3.368, 23.538], [-4.899, 0.576, 23.594], [-2.283, 3.367, 23.572], [-10.142, 0.574, 23.544], [-7.524, 3.349, 23.585], [-2.285, 0.584, 23.571], [-15.394, 3.368, 23.565], [-7.522, 0.574, 23.581], [-4.898, 3.36, 23.596], [-12.77, 0.58, 23.53], [-10.143, 3.358, 23.545]]}}], "notes_on_the_results": {"notes": ["in 2 of its 4 cells the two crystals have mixed, so the interface isn't abrupt: the barrier there is that of the mixed layer found, and not of the contact's own crystal and face, and the interface energy includes the heat of that reaction, as far as this thin cell and short search let it go", "the search could add or remove atoms at the chemical potentials given, as if from a reservoir, and the interface energy includes what that gained; had the two crystals been their only source, with pure elements left over or the alloy's proportions shifted, the same cells would give 1.04 J/m², or less if those elements reacted in turn"]}, "run_times": ["structure search with the learned potential PET-MAD, 4 runs (105 to 207 atoms): 515 to 1,105 s each on 16 vCPUs (AMD EPYC).", "r²SCAN relaxation in our DFT code, 3 runs (105 to 193 atoms): 195 to 427 s each on 16 vCPUs (AMD EPYC, Intel Xeon).", "r²SCAN single point in our DFT code (105 atoms): 374 s on 16 vCPUs (AMD EPYC).", "r²SCAN single point in our DFT code, 2 runs (193 to 207 atoms): 137 to 257 s each on 60 vCPUs (Intel Xeon).", "r²SCAN single point in our DFT code (149 atoms): 354 s on 16 vCPUs (Intel Xeon).", "r²SCAN relaxation in our DFT code (207 atoms): 287 s on 60 vCPUs (AMD EPYC)."]}